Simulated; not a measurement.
{"subject": "Diffusion of one Al adatom on Ag(111) under 1.5% of biaxial compression", "series": ["Adatoms on Ag(111) under 1.5% of biaxial compression, in which the adatom changes", "Al adatoms on Ag(111), under strain, in which the biaxial strain changes"], "substrate": "The cell has Ag₆₄ and one adatom, in 11.36 × 11.36 Å at 60°, and is 22.6 Å high. It was cut from the fcc crystal (a = 4.077 Å in r²SCAN+rVV10), with close-packed rows along x, and its lowest 32 atoms are held. The clean slab was relaxed in each semilocal method, also from one random shake, which found nothing lower by over 0.02 eV. No other reconstruction was tried, whatever the real face does.", "method": {"r²SCAN+rVV10": "Plane-wave PAW in the DFT code, with a cutoff of 450 eV (the middle of a smooth one), 3 × 3 k-points centred on Γ, Gaussian smearing of 0.15 eV extrapolated to zero, and a dipole correction. Sites and saddles were run without spin, unless a test of each found a lower magnetic state. Each site and saddle is converged to 0.03 eV/Å on DFT's own forces, and each saddle's DFT curvature along its path is negative or nearly zero, unless a doubt says otherwise. Forces had an SCF tolerance of 1e-6 eV an atom, which is looser than the default. Each energy had the default, and the program's search for lower electronic states.", "PBEsol": "Converged in the same way at its own lattice constant (-0.6%), with a cutoff of 420 eV. Its points began at r²SCAN+rVV10's, and it had no search of its own for other sites or paths.", "RPBE": "Converged in the same way at its own lattice constant (+3.3%), with a cutoff of 420 eV. Its points began at r²SCAN+rVV10's, and it had no search of its own for other sites or paths.", "search": "The learned potential PET-MAD-S v1.6.0, corrected to this case's 15 r²SCAN+rVV10 points, proposed the structures. From 6 unlike places it found 2 sites and traced 1 path between sites, and 4 exchanges with one surface atom, of which DFT followed the lowest if it came within about 0.6 eV of the hops. Every energy here is DFT's, but which sites a saddle joins, and the stability of each point in other directions, rest on that corrected potential. An exchange that DFT didn't follow can still end far below the adatom's lowest site.", "left_out": "The energies have no zero-point or thermal part, and no spin–orbit coupling. The cell is neutral, and the surface has no defects but those named."}, "known_errors": ["No measurement on a strained, capped, alloyed or partly covered metal was compared. Against 87 measured barriers on flat faces, mostly of metals, r²SCAN+rVV10's median error is 26% (0.08 eV), more often too high than too low, which misses our mark of 20%. Between cases that share an adatom or a substrate and differ by over 0.1 eV, it has the right order in 169 of 186 pairs, with a mean error of 47% of the mean difference. The measurements have errors too, and those of different laboratories sometimes differ severalfold. On the 67 that all three have, the median errors are 25% in r²SCAN+rVV10, 26% in PBEsol and 19% in RPBE.", "Against 26 measured adsorption energies of metal atoms, nearly all on metals, r²SCAN+rVV10's median error is 26% (0.53 eV; always guessing the measured median gives 15%), and it binds too strongly in 21. That misses our mark of 10%.", "A harder search from other starts, begun on another potential, was made for 24 random cases of this sort. It changed none of 31 barriers by over 0.03 eV, and 2 more had a value in only one of the searches. Rearranged structures are only met by chance, and it met one over 0.1 eV below the usual search's lowest in 1 of those cases. In one its lowest site was 1.6 eV (20%) higher.", "In 15 random cases on flat metals, two more layers with a finer k-mesh and more vacuum changed barriers by a mean of 0.01 eV (2% of their mean size) and at most 0.03 eV, and adsorption energies by a mean of 0.04 eV (1% or less of their mean size) and at most 0.14 eV. In 1 case the larger cell gave no barrier. In one more the two cells' lowest sites were unlike structures, 2.8 eV apart.", "In 11 random cases on flat metals, a wider cell changed barriers by a mean of 0.01 eV (3% of their mean size) and at most 0.07 eV, and adsorption energies by a mean of 0.04 eV (1% of their mean size) and at most 0.11 eV. In one more the two cells' lowest sites were unlike structures, 1.1 eV apart."], "meanings": "An adsorption energy is from the clean slab and the free atom, and is negative where the atom binds. A barrier for hopping is the highest saddle on the lowest route that was found from the adatom's lowest site to a copy of it, less that site's energy. A structure counts as rearranged, and not as a site, if an atom of the slab has left its place, or if the adatom lies over 2 Å below where it would touch the slab from above (by covalent radii).", "energies_eV": {"barrier for hopping, in the easiest direction": {"r²SCAN+rVV10": 0.062, "PBEsol": 0.071, "RPBE": 0.048}, "adsorption energy": {"r²SCAN+rVV10": -2.603, "PBEsol": -2.859, "RPBE": -2.002}}, "agreement_between_methods": ["The barrier for hopping spans 0.023 eV among these 3 methods, or 38% of their mean size.", "The adsorption energy spans 0.857 eV among these 3 methods, or 34% of their mean size.", "They agree on the sign of each energy that more than one of them gives."], "rates_per_second": {"about": "At 25, 100, 250 and 400 °C, for crossing one copy of that saddle from the site that its barrier counts from, by transition-state theory with no tunnelling or recrossing. Every method takes r²SCAN+rVV10's prefactors, which treat the adatom alone, on a held slab, as a quantum harmonic oscillator. The prefactors haven't been checked against measurements, and an error of 0.1 eV in a barrier changes a rate 49-fold at 25 °C and 5.6-fold at 400 °C.", "hopping, in the easiest direction": {"prefactor": "2.5e12, 2.5e12, 2.5e12, 2.5e12 (from vibrations of 3.3, 3.3 and 6.2 THz at the site, and 4.4 and 6.2 THz across the saddle)", "note": "The barrier is under 3 kT from 25 °C in r²SCAN+rVV10, PBEsol and RPBE. The motion is then no longer by separate hops, and the rate is only a scale.", "r²SCAN+rVV10": "2.2e11, 3.6e11, 6.2e11, 8.4e11", "PBEsol": "1.5e11, 2.7e11, 5.1e11, 7.2e11", "RPBE": "3.8e11, 5.5e11, 8.5e11, 1.1e12", "fastest_over_slowest": "2.4, 2, 1.7, 1.5"}}, "routes_in_r²SCAN+rVV10": {"barrier for hopping, in the easiest direction": "Routes of this height span the whole plane. On the corrected potential one of them has 2 moves, of 1.6 and 1.6 Å, and advances by (-2.8, 0.0) Å."}, "sites_and_saddles_in_r²SCAN+rVV10": {"lowest site": {"place": "an fcc hollow (above no atom of the second layer)", "nearest_neighbours_A": "3 Ag at 2.59", "height_over_the_clean_slab's_outermost_atom_A": 1.97, "most_displaced_atom_of_the_slab": "Ag, by 0.04 Å", "adatom's_Bader_charge_e": 0.77, "adatom's_Hirshfeld_moment_muB": 0.0, "change_in_the_work_function_eV": -0.17, "atoms_around_the_adatom_A": "Al 0.00 0.00 0.00; Ag -1.45 -0.84 -1.97; Ag 1.46 -0.84 -1.97; Ag 0.00 1.68 -1.97; Ag 0.00 -3.27 -1.94; Ag -2.83 1.64 -1.94; Ag 2.84 1.64 -1.94"}, "saddle of the hop": {"energy_over_the_lowest_site_eV": 0.062, "place": "a bridge", "nearest_neighbours_A": "2 Ag at 2.53, 1 Ag at 3.00", "height_over_the_clean_slab's_outermost_atom_A": 1.97, "most_displaced_atom_of_the_slab": "Ag, by 0.11 Å", "adatom's_Bader_charge_e": 0.74, "adatom's_Hirshfeld_moment_muB": 0.0, "change_in_the_work_function_eV": -0.17, "adatom's_rough_share_of_the_motion_along_the_path": 0.97, "atoms_around_the_adatom_A": "Al 0.00 0.00 0.00; Ag 0.81 1.27 -2.03; Ag -0.69 -1.34 -2.03; Ag -2.03 1.17 -1.87; Ag 2.14 -1.24 -1.89; Ag -0.65 3.67 -1.97; Ag -3.50 -1.27 -1.97"}, "other site 1": {"energy_over_the_lowest_site_eV": 0.027, "place": "an hcp hollow (above an atom of the second layer)", "nearest_neighbours_A": "3 Ag at 2.59", "height_over_the_clean_slab's_outermost_atom_A": 1.97, "most_displaced_atom_of_the_slab": "Ag, by 0.04 Å", "adatom's_Bader_charge_e": 0.77, "adatom's_Hirshfeld_moment_muB": 0.0, "change_in_the_work_function_eV": -0.17, "atoms_around_the_adatom_A": "Al 0.00 0.00 0.00; Ag 0.00 -1.68 -1.97; Ag -1.46 0.84 -1.97; Ag 1.46 0.84 -1.97; Ag 2.83 -1.63 -1.95; Ag -2.83 -1.63 -1.95; Ag 0.00 3.28 -1.95"}}, "clean_surface": {"work_function_eV": {"r²SCAN+rVV10": 4.55, "PBEsol": 4.66, "RPBE": 4.27}, "top_layer's_d_band_centre_from_the_Fermi_level_eV": {"r²SCAN+rVV10": {"Ag": -4.51}}}, "free_atom": {"moment_muB": {"r²SCAN+rVV10": 1.0, "PBEsol": 1.0, "RPBE": 1.0}}, "run_times": ["r²SCAN+rVV10 relaxation of a bulk metal in the DFT code (1 atoms): 8 s on 8 vCPUs (AMD EPYC).", "r²SCAN+rVV10 relaxation of a clean slab (64 atoms): 290 s on 16 vCPUs (AMD EPYC).", "search for sites and paths on the learned potential PET-MAD-S v1.6.0 (65 atoms): 196 s on 8 vCPUs (AMD EPYC).", "r²SCAN+rVV10 single points that steer the search in the DFT code, 3 runs (65 atoms): 16 to 18 s each on one H100.", "search for sites and paths on the learned potential PET-MAD-S v1.6.0, corrected to the DFT points so far, 2 runs (65 atoms): 190 to 331 s each on 8 vCPUs (AMD EPYC, Intel Xeon).", "r²SCAN+rVV10 points that settle a minimum, and its search for lower states, in the DFT code, 2 runs (65 atoms): 46 to 55 s each on one H100.", "r²SCAN+rVV10 points that settle a saddle, and its search for lower states, in the DFT code (65 atoms): 45 s on one H100.", "r²SCAN+rVV10 single point of a clean slab, with the search for lower states, in the DFT code (64 atoms): 331 s on 16 vCPUs (AMD EPYC).", "r²SCAN+rVV10 states of a free atom in the DFT code (1 atoms): 222 s on 8 vCPUs (AMD EPYC).", "r²SCAN+rVV10 single points for the adatom's vibrations in the DFT code, 2 runs (65 atoms): 21 to 28 s each on one H100.", "PBEsol relaxation of a bulk metal in the DFT code (1 atoms): 8 s on 8 vCPUs (AMD EPYC).", "PBEsol relaxation of a clean slab, 2 runs (64 atoms): 42 to 643 s each on 16 vCPUs (Intel Xeon).", "PBEsol single point of a clean slab, with the search for lower states, in the DFT code (64 atoms): 177 s on 16 vCPUs (AMD EPYC).", "PBEsol states of a free atom in the DFT code (1 atoms): 65 s on 8 vCPUs (AMD EPYC).", "PBEsol points that settle a minimum, and its search for lower states, in the DFT code, 2 runs (65 atoms): 24 to 25 s each on one H100.", "PBEsol points that settle a saddle, and its search for lower states, in the DFT code (65 atoms): 31 s on one H100.", "RPBE relaxation of a bulk metal in the DFT code (1 atoms): 8 s on 8 vCPUs (AMD EPYC).", "RPBE relaxation of a clean slab, 2 runs (64 atoms): 30 to 497 s each on 16 vCPUs (AMD EPYC 9755).", "RPBE single point of a clean slab, with the search for lower states, in the DFT code (64 atoms): 641 s on 16 vCPUs (Intel Xeon).", "RPBE states of a free atom in the DFT code (1 atoms): 41 s on 8 vCPUs (AMD EPYC).", "RPBE points that settle a minimum, and its search for lower states, in the DFT code, 2 runs (65 atoms): 29 to 34 s each on one H100.", "RPBE points that settle a saddle, and its search for lower states, in the DFT code (65 atoms): 31 s on one H100."]}